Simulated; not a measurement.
{"formula": "Hg2Cd3SeS4", "space_group": "I-4m2", "property": "band gap under pressure", "method": {"name": "r²SCAN+rVV10, from cells of slightly less and more volume with the shape and atoms relaxed, at 0 K", "program": "dft", "known_error": "In our tests of r²SCAN on nine mostly stiff crystals without moments, the gap's dE/d ln V was on average 1.0 eV from the measured one and its dE/dP 7 meV per GPa, though a soft crystal's error per GPa can be many times that."}, "notes": ["The slopes leave out spin–orbit coupling, which can change them."], "caution": "The crystal's structure or ground state is in some doubt; see the notes after the results.", "structure": {"cell": {"a": 4.187, "c": 29.554}, "sites": [["Hg", "4e", 0, 0, 0.1953], ["Cd", "2a", 0, 0, 0], ["Cd", "4e", 0, 0, 0.4029], ["Se", "2c", 0, 0.5, 0.25], ["S", "4f", 0, 0.5, 0.0485], ["S", "4f", 0, 0.5, 0.6455]], "relaxed_in": "r²SCAN+rVV10", "starting_structure": "a calculated one, made by putting other elements into a structure from the Materials Project or the Crystallography Open Database and relaxing it with the learned potential PET-OMat"}, "values": {"gap_slope_with_pressure_meV_per_GPa": 27.8, "gap_slope_with_log_volume_eV": -1.69, "least_direct_gap_slope_with_log_volume_eV": -1.69, "hydrostatic_bulk_modulus_GPa": 60.8}, "ground_state": {"method": "r²SCAN+rVV10", "program": "dft", "energy_above_hull_meV_per_atom": 20, "band_gap_eV": 0.49, "band_gap_with_spin_orbit_eV": 0.45, "magnetic_order": "none"}, "notes_on_the_results": {"notes": ["With 2% less and more volume (steps of 0.02 in ln V), and the shape and atoms relaxed, the pressure changes by +1.27 and −1.16 GPa, which is a bulk modulus of 60.8 GPa. Each 1% of volume changes a by 0.33% and c by 0.34%.", "The r²SCAN+rVV10 gap changes by +34 meV when squeezed and by −34 meV when stretched, so dE/d ln V is −1.69 eV and dE/dP is 27.8 meV per GPa.", "The gap stays direct, so the least direct gap has nearly the same slope.", "The remaining notes are on the crystal's structure and ground state.", "In r²SCAN+rVV10, a gap as narrow as this crystal's is often half the real one, or less."]}, "run_times": {"this_property": ["r²SCAN+rVV10 relaxation in a fixed cell, 5 runs (10 atoms, 243 k-points): from 15 s (2 steps) to 29 s (3 steps) on 16 vCPUs, summing to 1.8 min.", "r²SCAN+rVV10 single point with band energies, 3 runs (10 atoms, 128 k-points, bands at 34 k-points): 25 to 29 s each on 4 vCPUs (AMD EPYC), summing to 80 s.", "Together these used 34 vCPU-minutes."]}}